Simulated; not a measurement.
{"formula": "CaMg7Ni5", "space_group": "Imm2", "property": "plasma frequency and Fermi velocity", "method": {"name": "r²SCAN", "program": "The DFT code and BoltzTraP2 26.3.1", "known_error": "In our tests on 28 metals, its plasma frequencies missed the measured ones by 13% in the median and were mostly too high, most of all in the magnets Fe and FeSn, at 1.7 and 2.6 times the measured."}, "notes": ["BoltzTraP2 interpolated the bands from 1220 irreducible k-points. The sums over the Fermi surface are at 300 K, without spin–orbit coupling. The plasma frequency is Drude's, unscreened. All electrons are taken to have one mean free path λ, which isn't calculated. Correlations that make electrons heavier are left out."], "values": {"plasma_frequency_eV": 3.89, "rms_fermi_velocity_1e5_m_per_s": 4.4, "resistivity_times_mean_free_path_1e-16_ohm_m2": 15.3, "lowest_plasma_frequency_eV": 3.12, "highest_plasma_frequency_eV": 4.54, "resistivity_times_mean_free_path_along_best_axis_1e-16_ohm_m2": 11.9, "resistivity_times_mean_free_path_along_worst_axis_1e-16_ohm_m2": 22.1}, "structure": {"cell": {"a": 5.268, "b": 9.012, "c": 9.054}, "sites": [["Ca", "2a", 0, 0, 0], ["Mg", "2a", 0, 0, 0.3197], ["Mg", "2a", 0, 0, 0.6499], ["Mg", "2b", 0, 0.5, 0.245], ["Mg", "4d", 0, 0.2945, 0.4851], ["Mg", "4d", 0, 0.3405, 0.9581], ["Ni", "2b", 0, 0.5, 0.7056], ["Ni", "8e", 0.2421, 0.243, 0.2227]], "relaxed_in": "r²SCAN", "starting_structure": "a calculated one from the Alexandria database"}, "ground_state": {"method": "r²SCAN", "program": "dft", "energy_above_hull_meV_per_atom": 72, "magnetic_order": "none"}, "notes_on_the_results": {"notes": ["The plasma frequency is 4.54 eV along c, 3.87 along b and 3.12 along a, with a root mean square of 3.89. On their own k-mesh, these sums have 0.49 states per eV and atom at the Fermi level.", "The resistivity times λ is 11.9 × 10⁻¹⁶ Ω m² along c, 15.0 along b and 22.1 along a, with a harmonic mean of 15.3."]}, "run_times": {"this_property": ["r²SCAN single point with band energies, 8 runs (13 atoms, 256 k-points): from 14 s (bands at 72 k-points) to 53 s (bands at 610 k-points) on 16 vCPUs, summing to 4.8 min.", "BoltzTraP2, band interpolation and Boltzmann transport, 4 runs (13 atoms): from 3 s (8 bands, 72 irreducible k-points) to 10 s (9 bands, 1,220 irreducible k-points) on 4 vCPUs (Intel Xeon), summing to 22 s.", "Together these used 79 vCPU-minutes."]}}